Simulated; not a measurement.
{"formula": "BaCaZnF6", "space_group": "Imma", "property": "spin–orbit splittings at the band edges", "method": {"name": "r²SCAN with spin–orbit coupling", "program": "dft", "known_error": "In our tests on 11 semiconductors with no atom heavier than tellurium, r²SCAN's split-off energies were typically 5% under the measured ones (in Carrier and Wei, arXiv:cond-mat/0403409), while its gaps are usually too narrow, and its spin splittings have had only one test against measurement (Sakano et al., arXiv:1205.3005)."}, "notes": ["The bands, and so the gap, were made self-consistent with spin–orbit coupling, with no atom moved.", "The crystal has an inversion, which with time reversal keeps every level twofold, so no band's spins are split.", "Coordinates of k are in the reciprocal axes of the conventional cell.", "The remaining notes are on the crystal's structure and ground state.", "The gap of a halide in r²SCAN is typically 25 to 35% too narrow, by our tests."], "structure": {"cell": {"a": 7.146, "b": 7.309, "c": 10.106}, "sites": [["Ba", "4e", 0, 0.25, 0.5859], ["Ca", "4a", 0, 0, 0], ["Zn", "4c", 0.25, 0.25, 0.25], ["F", "4e", 0, 0.25, 0.1511], ["F", "4e", 0, 0.25, 0.8663], ["F", "16j", 0.201, 0.0568, 0.3845]], "relaxed_in": "r²SCAN", "starting_structure": "a calculated one from the Alexandria database"}, "values": {"r²SCAN_gap_without_the_coupling_eV": 5.53, "r²SCAN_gap_with_the_coupling_eV": 5.53, "valence_top_at": "zone-boundary point k = (0, 0, 1)", "conduction_bottom_at": "Γ", "valence_spin_splitting_meV": 0, "valence_spin_splitting_coefficient_α_eV_Å": 0, "conduction_spin_splitting_meV": 0, "conduction_spin_splitting_coefficient_α_eV_Å": 0}, "ground_state": {"method": "r²SCAN", "program": "dft", "energy_above_hull_meV_per_atom": 61, "magnetic_order": "none"}, "notes_on_the_results": {"notes": ["Without the coupling, neither edge is a threefold level that lies clear of the other bands, so no split-off energy is given."]}, "run_times": {"this_property": ["r²SCAN+SOC single point with band energies (18 atoms, 48 k-points, with a search for the band edges over many further k-points): 28 s on 16 vCPUs (AMD EPYC)."]}}